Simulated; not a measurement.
{"formula": "Tl5SbS6", "space_group": "C2/m", "property": "electric field gradients and quadrupole couplings", "method": {"name": "r²SCAN+rVV10", "program": "dft", "known_error": "In our tests on 74 crystals, 83 quadrupole couplings of various elements lay typically 10% from the measured ones, and within 25% four times in five, though small ones can be far off."}, "notes": ["The gradients are for atoms at rest. Vzz is the tensor's principal value of largest size. A coupling is the size of eQVzz/h, for the isotope's tabulated quadrupole moment Q (Stone, IAEA, INDC(NDS)-0833, 2021). A site's number counts its element's sites in the structure's order.", "Spin–orbit coupling is left out, which can move the gradients at and beside Tl and Sb. In our tests it moved some heavy elements' by next to nothing, and Bi's in Bi₂Se₃ by over half.", "We haven't compared a gradient at Tl1, Tl2 and Tl3 with measurement, so the known error doesn't cover it."], "caution": "Some of these results are doubtful; see the notes after them.", "values": {"sites": {"Tl1": {"Vzz_1e21_V_per_m2": -9.36, "asymmetry": 0.26}, "Tl2": {"Vzz_1e21_V_per_m2": -8.95, "asymmetry": 0.23}, "Tl3": {"Vzz_1e21_V_per_m2": 3.25, "asymmetry": 0.38}, "Sb": {"Vzz_1e21_V_per_m2": 1.64, "asymmetry": 0.32, "Vzz_axis": "at 56° to its shortest bond (to S)", "isotope": "121Sb", "quadrupole_coupling_size_MHz": 21.6, "highest_NQR_line_MHz": 6.34}, "S1": {"Vzz_1e21_V_per_m2": 0.94, "asymmetry": 1.0, "isotope": "33S", "quadrupole_coupling_size_MHz": 1.57, "highest_NQR_line_MHz": 0.906}, "S2": {"Vzz_1e21_V_per_m2": -0.73, "asymmetry": 0.67, "isotope": "33S", "quadrupole_coupling_size_MHz": 1.23, "highest_NQR_line_MHz": 0.661}}}, "structure": {"cell": {"a": 6.88, "b": 11.911, "c": 7.667, "beta": 107.52}, "sites": [["Tl", "2a", 0, 0, 0], ["Tl", "4g", 0, 0.3342, 0], ["Tl", "4h", 0, 0.1667, 0.5], ["Sb", "2d", 0, 0.5, 0.5], ["S", "4i", 0.2341, 0, 0.7072], ["S", "8j", 0.2367, 0.3323, 0.7087]], "relaxed_in": "r²SCAN+rVV10", "starting_structure": "a calculated one from the Alexandria database"}, "ground_state": {"method": "r²SCAN+rVV10", "program": "dft", "energy_above_hull_meV_per_atom": 32, "magnetic_order": "none"}, "notes_on_the_results": {"notes": ["By Löwdin's projections, Sb's p orbital along the axis of Vzz holds 0.75 electrons, and the two across it 0.75 each on average. These counts move charge from anions to cations, so they compare only between sites with like neighbours, and to about 0.03 electron. In our tests an imbalance of under 0.2 electron followed the gradient poorly.", "Where the asymmetry is near 1, Vzz's sign and axis say little.", "The remaining notes are on the crystal's structure and ground state.", "In r²SCAN+rVV10, a gap as narrow as this crystal's is often half the real one, or less."]}, "run_times": {"this_property": ["r²SCAN+rVV10 single point with electric field gradients (12 atoms, 160 k-points): 6 s on 16 vCPUs (Intel Xeon).", "r²SCAN+rVV10 single point (12 atoms, 160 k-points): 16 s on 16 vCPUs (Intel Xeon).", "Together these used 5.9 vCPU-minutes."]}}